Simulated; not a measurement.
{"formula": "Na3BP2", "space_group": "P2_1/c", "property": "point defect", "of": {"defect": "B on P's site", "site": ["P", "4e", 0.4475, 0.0605, 0.732]}, "method": {"name": "DD-RSH-CAM supercell at one k-point, with the atoms held where r²SCAN left them after a search in PBEsol, and corrected for its size", "program": "VASP 6.6.1, with our DFT code for the band gap and the permittivities, and pydefect 0.10.1 for the correction"}, "notes": ["Each charge's spin was chosen at a k-point that splits degenerate levels, and in PBEsol unless another came close there, so a higher one may be the true one. Only the nearest neighbours are listed, so longer bonds may be left out.", "The remaining notes are on the crystal's structure and ground state.", "The gap in r²SCAN is typically 20 to 30% too narrow, by our tests."], "caution": "Some of these results are doubtful; see the notes after them.", "structure": {"cell": {"a": 6.97, "b": 9.227, "c": 9.112, "beta": 110.91}, "sites": [["Na", "4e", 0.2226, 0.0258, 0.3898], ["Na", "4e", 0.2417, 0.0676, 0.9761], ["Na", "4e", 0.2628, 0.7144, 0.1823], ["B", "4e", 0.226, 0.1715, 0.6821], ["P", "4e", 0.002, 0.7241, 0.3644], ["P", "4e", 0.4475, 0.0605, 0.732]], "relaxed_in": "r²SCAN", "starting_structure": "a measured one from the Crystallography Open Database"}, "values": {"host_band_gap_eV": 3.27, "stable_charges": [1, 0, -1, -2], "transition_levels": [{"charges": "+1/0", "above_valence_band_eV": 0.29, "below_conduction_band_eV": 2.98}, {"charges": "0/-1", "above_valence_band_eV": 1.82, "below_conduction_band_eV": 1.45}, {"charges": "-1/-2", "above_valence_band_eV": 2.46, "below_conduction_band_eV": 0.81}]}, "ground_state": {"method": "r²SCAN", "program": "our DFT code", "energy_above_hull_meV_per_atom": 6, "magnetic_order": "none"}, "notes_on_the_results": {"notes": ["Charges from +2 to −2 were calculated, in a supercell of 72 atoms whose images lie 11.6 Å apart. There, at one mean-value k-point, away from Γ, VASP relaxed 15 defect structures with PBEsol, and then, with r²SCAN, the best at each charge that the defect held. A relaxation stops, often at its first step in the second functional, once it is predicted to gain under 4 meV more in the first or 8 meV in the second, and that gain is counted. One that runs out of steps may have up to 50 meV left. The size correction (after Kumagai and Oba) uses a static permittivity of 7.0 to 12.3 by axis. Of two sites it is on the one that is lowest at a charge of −2, by 0.00 eV in PBEsol. Its other charges were started only there, and on another site its levels may differ.", "VASP then ran DD-RSH-CAM on six of the defect's structures and on the perfect cell, with the atoms held. Those are the states that were stable in r²SCAN or might become so, and the hybrid hasn't tested any other charge. The valence-band top is the perfect cell's highest level, moved by r²SCAN's step from its k-point to the true top, and the gap of 3.3 eV is DD-RSH-CAM's by our DFT code. DD-RSH-CAM's share of exact exchange falls from 100% at short range to 22% at long range, which is the inverse of the crystal's electronic permittivity, and is half way between at 0.4 Å.", "As the Fermi level rises through the gap, the defect's charge goes from +1 to 0, then −1, then −2. (+1/0) lies 0.29 eV above the valence-band top and 2.98 eV below the conduction-band bottom. (0/−1) lies 1.82 eV above the valence-band top and 1.45 eV below the conduction-band bottom. (−1/−2) lies 2.46 eV above the valence-band top and 0.81 eV below the conduction-band bottom.", "Counting from the valence-band top, the study from r²SCAN's energies, in HSE06's gap of 2.6 eV, has (+1/0) at 0.03 eV; (0/−1) unsettled at 1.22 eV; (−1/−2) at 2.18 eV. That puts (+1/0) 2.58 eV and (−1/−2) 0.43 eV below HSE06's conduction-band bottom. That study's energy at a charge of −1 isn't plain r²SCAN's, whose self-interaction tends to spread a carrier. The trapped hole's energy is taken from its orbital, as calculated in the same structure without that carrier.", "At a charge of −2, it has 1 B at 1.54 Å, where P had 1 B at 1.77 Å. At a charge of −1, with one unpaired electron and 69% of the atoms' spin on one B and one P, it has 1 B at 1.55 Å, where P had 1 B at 1.77 Å. At a charge of 0, with two unpaired electrons and 78% of the atoms' spin on one B and one P, it has 1 B at 1.58 Å, where P had 1 B at 1.77 Å. At a charge of +1, with one unpaired electron and 85% of the atoms' spin on one B and one P, it has 1 B at 1.60 Å, where P had 1 B at 1.77 Å.", "At a charge of +2, DD-RSH-CAM leaves a force of 1.2 eV/Å, net of any in the perfect cell, on an atom of a localised state that misses being stable by 0.38 eV, so that state might gain up to some tenths of an eV by relaxing. With self-interaction taken out, the study in r²SCAN traps a hole 2.18 eV from the valence-band top, at a charge of −1. Methods can differ by half an eV or more on such a carrier, even on one structure.", "The remaining notes are on the crystal's structure and ground state.", "An estimate puts this formula's other structure higher. It rests on a stored DFT result in our DFT code's r²SCAN+rVV10, shifted by a fit to the scale of our DFT code's r²SCAN. Only the shift depends on a structure that a learned potential relaxed."], "on_the_method": {"known_error": "This sort of defect wasn't checked systematically, but donors' levels deeper than 0.1 eV were 0.4 eV from measured ones on average, and anion vacancies' 0.2 eV."}}, "run_times": {"this_property": ["Our DFT code, r²SCAN DFPT permittivity and Born charges with their ground state (24 atoms, 24 k-points, further k-points of its own for the field's response): 5 s on one H100 GPU.", "Our DFT code, RPA@r²SCAN dielectric matrix at one q-point with its ground state (24 atoms, 2 k-points, 2,284 empty bands, 100 eV screening cutoff): 3.9 min on 16 vCPUs (Intel Xeon).", "Our DFT code, DD-RSH-CAM single point (24 atoms, 20 k-points): 2.9 min on 32 vCPUs (Intel Xeon).", "Our DFT code, DD-RSH-CAM's screened stand-in single point with band energies (24 atoms, 20 k-points, bands at 4 k-points): 4.1 min on 32 vCPUs (Intel Xeon).", "Our DFT code, r²SCAN single point (24 atoms, 20 k-points): 23 s on 4 vCPUs (AMD EPYC 7R43).", "Our DFT code, HSE06 single point with band energies (24 atoms, 20 k-points, bands at 4 k-points): 3.0 min on 32 vCPUs (Intel Xeon).", "Our DFT code, r²SCAN single point with band energies (24 atoms, 40 k-points, bands at 4 k-points): 9 s on 16 vCPUs (AMD EPYC).", "Our DFT code, r²SCAN DFPT Γ-point phonons, permittivity and Born charges with their ground state (24 atoms, 24 k-points, further k-points of its own for the field's response): 60 s on 16 vCPUs (AMD EPYC).", "pydefect, finite-size charge corrections, 26 runs: 2 to 4 s each on 4 vCPUs (AMD EPYC), summing to 63 s.", "Its runs, timed or not, include those on the perfect crystal, and the semilocal search for the defect's structures."]}}